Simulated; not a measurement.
{"material": "amorphous SiO₂/largely crystalline HfO₂ with an oxide layer of 50% La and 50% Sm", "family": "dipole layers between amorphous silica and largely crystalline hafnia", "design": {"dopant": "La", "codopant": "Sm", "share": 50}, "added_cations_1e14_per_cm2": {"La": 3.63, "Sm": 3.63}, "method": "Learned potentials made this structure. NEP89 quenched the two films, and PET-MAD relaxed them, and then, with every mass set to 25 u, melted the middle of the stack at 5000 K, held it at 3200 K for 4.5 ps, cooled it to 1400 K in 9 ps and then to 100 K, and relaxed it. r²SCAN in our DFT code at 500 eV (PAW, Γ point, dipole correction) then relaxed it for up to 12 steps, towards 0.12 eV/Å. Atoms tagged 0 stayed where the potentials put them, and those tagged 2 moved as one body. The undoped stacks' and crystalline oxides' values were calculated beforehand in our DFT code, with the same PAW files. A threshold shift is the vacuum step of a blank, which is the same stack with a layer of HfO₂, less this stack's. The learned potential is poor for open 4f shells, so it melted Y in place of Sm, and only the DFT relaxation tells the two apart. There Sm is trivalent, with its 4f electrons held in the core, so their levels are left out of the gap.", "check_against_measurements": "This method missed its check: for six elements, differences between mean shifts were 0.32 V off, where 0.25 was allowed and predicting no change gives 0.44. That supports a large change's direction, and not its size. The other quantities are unchecked. No measured shift was compared for Sm.", "limits": "There is no silicon channel, gate metal or fixed charge, and the layer was put at the interface by hand. The potentials have no explicit long-range electrostatics. PET-MAD's energies favour large dipoles more than r²SCAN's do, so it probably exaggerates differences between layers. The slab's free faces can set its gap. The melt's height is fixed by an assumed volume for each oxide, which the added thickness mostly repeats.", "note": "This is one small glass. Its step scatters from glass to glass by 0.6 to 1.2 V, depending on the layer, so only the mean of many is a prediction. A state's shares are as our DFT code divides it among the atoms, and another division would give other shares.", "caution": "Some of these results are doubtful; see the notes after them.", "zero_of_the_shifts": "The blank only adds HfO₂ to HfO₂, which should shift nothing, yet its vacuum step lies 0.26 ± 0.05 V from that of the stack with no layer, for an unknown cause. So the zero of these shifts is unsure by about that much, and those from the blank were mostly more negative than the measured ones.", "threshold_shift_of_all_cells_V": {"mean": -0.546, "standard_error": 0.072, "cells": 128, "mean_from_the_stack_with_no_layer": -0.282}, "r2SCAN": {"vacuum_step_hafnia_less_silica_eV": 0.382, "slab_gap_eV": 3.767, "highest_filled_state_shares": {"O": 0.95, "Si": 0.0, "Hf": 0.05, "La": 0.0, "Sm": 0.0}, "lowest_empty_state_shares": {"O": 0.71, "Si": 0.18, "Hf": 0.01, "La": 0.03, "Sm": 0.07}, "threshold_shift_V": -1.672, "largest_force_left_eV_per_angstrom": 0.103, "dopants": {"La": {"effective_coordination_number": 5.44, "oxygen_bond_angstrom": 2.428, "share_of_its_oxygens_on_Si": 0.38, "share_of_its_oxygens_on_Hf": 0.62}, "Sm": {"effective_coordination_number": 4.93, "oxygen_bond_angstrom": 2.329, "share_of_its_oxygens_on_Si": 0.59, "share_of_its_oxygens_on_Hf": 0.41}}, "Si_O_Si_bridges": 40, "oxygens_on_one_Si": 16, "O_O_bonds": 0}, "structure_from_the_learned_potentials": {"cell_angstrom": [10.5, 10.5, 30.0], "elements": "O Si O Si O O O Si Si Si Si O O O O O O O Si O O O O O O O O Si Si O O O Si Si Si Si O O O O O Si O Si Si O O Si O O O Si Si Si O O Si O O O O O O O O O O Si Si O O Si O O O Hf Hf O O O O Hf Hf O O Hf O O O Hf Hf O Hf O O O O O O Hf Hf Hf O Hf Hf O O O O O O O O O Hf Hf Hf O O O O Hf Hf O O O Hf O O Hf O Hf Hf O Hf O O O O Hf O O O O La O O Sm La O O La La Sm Sm O O Sm O O O O O O", "tags": "00011100100010000111001100100010110000110000111000011111110011111011111012211122112222122111112111222211121111111112222122222211112121212212222211111111111111111111", "positions_angstrom": [[5.39, 8.342, 6.072], [2.246, 3.444, 6.156], [2.34, 6.485, 8.14], [3.587, 9.102, 11.05], [0.619, 5.443, 12.37], [5.083, 1.725, 13.453], [1.194, 2.421, 5.438], [0.856, 8.887, 6.654], [8.983, 4.067, 9.647], [4.861, 2.137, 6.77], [2.404, 6.354, 6.511], [0.125, 1.775, 7.764], [9.66, 9.536, 10.652], [1.341, 10.381, 6.217], [5.27, 7.155, 8.388], [6.27, 3.005, 6.782], [5.158, 4.375, 8.631], [2.567, 0.079, 17.494], [2.726, 1.623, 10.972], [4.732, 6.981, 15.129], [3.773, 2.955, 5.864], [7.704, 4.504, 8.666], [9.04, 9.718, 13.308], [3.759, 9.098, 12.658], [3.962, 6.274, 6.142], [1.108, 8.76, 8.252], [2.629, 8.11, 10.231], [6.443, 4.4, 7.635], [5.823, 9.786, 6.686], [7.312, 9.922, 6.097], [7.34, 0.235, 10.537], [1.628, 7.661, 5.916], [5.363, 5.485, 14.851], [7.466, 1.848, 10.878], [0.986, 2.712, 8.744], [5.941, 8.342, 9.243], [6.418, 5.698, 6.643], [5.719, 9.681, 8.314], [3.516, 0.202, 10.655], [0.997, 8.922, 12.521], [4.353, 1.982, 8.322], [0.433, 1.247, 6.26], [5.031, 0.62, 6.212], [8.786, 10.09, 6.65], [9.95, 8.996, 12.186], [5.16, 8.672, 10.641], [4.208, 9.43, 15.741], [1.553, 7.498, 9.154], [9.752, 8.802, 6.387], [9.444, 0.815, 5.798], [1.853, 4.984, 5.821], [0.845, 5.142, 13.984], [10.137, 6.185, 11.337], [3.936, 0.389, 16.626], [2.366, 1.688, 12.523], [1.725, 6.332, 14.677], [5.492, 8.418, 15.474], [6.118, 2.543, 10.325], [0.121, 3.906, 9.391], [8.699, 10.322, 8.265], [7.531, 8.3, 9.582], [8.956, 5.188, 10.818], [4.396, 4.406, 14.054], [0.393, 6.788, 10.022], [1.495, 1.756, 9.939], [2.088, 3.343, 7.755], [6.297, 8.979, 14.166], [8.367, 9.714, 9.72], [4.807, 3.011, 9.487], [8.688, 2.543, 10.116], [7.612, 1.883, 12.469], [5.295, 6.881, 6.786], [3.156, 5.507, 19.465], [7.759, 0.582, 24.558], [7.431, 9.332, 22.744], [1.74, 4.061, 18.894], [0.422, 9.5, 16.94], [6.378, 5.974, 18.744], [10.2, 0.587, 24.507], [4.902, 9.338, 22.548], [9.505, 0.43, 16.571], [3.284, 2.682, 14.04], [1.068, 4.082, 23.033], [2.508, 4.081, 24.559], [4.949, 7.586, 24.506], [8.905, 5.832, 24.133], [6.736, 8.107, 16.476], [7.759, 4.082, 24.562], [2.182, 2.332, 22.745], [9.777, 2.298, 20.432], [7.636, 7.515, 18.415], [3.098, 2.607, 19.089], [5.07, 5.966, 20.284], [3.466, 1.594, 15.627], [2.509, 0.581, 24.559], [1.71, 7.661, 17.262], [6.123, 7.543, 20.996], [8.787, 7.427, 20.2], [7.431, 2.333, 22.746], [3.653, 5.831, 24.134], [3.654, 9.33, 24.133], [6.318, 4.083, 23.034], [8.866, 6.242, 17.248], [9.864, 5.73, 20.515], [9.924, 9.285, 20.284], [2.181, 9.332, 22.745], [0.826, 4.107, 20.861], [3.743, 0.218, 20.199], [9.208, 8.976, 18.249], [8.872, 4.099, 20.0], [8.911, 0.515, 19.986], [5.896, 4.258, 20.889], [0.515, 2.3, 18.889], [9.936, 5.366, 14.82], [2.111, 0.824, 19.355], [1.068, 0.582, 23.034], [8.905, 2.332, 24.135], [10.2, 4.087, 24.503], [10.154, 2.339, 22.549], [6.282, 0.491, 20.966], [7.76, 7.582, 24.558], [1.069, 7.582, 23.031], [8.904, 9.332, 24.134], [2.509, 7.58, 24.557], [10.153, 9.341, 22.547], [10.152, 5.841, 22.548], [5.231, 9.347, 20.441], [7.274, 2.3, 18.596], [0.793, 0.644, 20.94], [2.083, 7.403, 19.253], [2.181, 5.83, 22.744], [0.386, 6.181, 16.631], [6.318, 7.582, 23.033], [1.064, 9.41, 19.071], [6.318, 0.581, 23.032], [0.541, 5.94, 18.878], [7.431, 5.831, 22.747], [10.2, 7.587, 24.504], [0.857, 7.563, 20.894], [3.654, 2.331, 24.135], [4.904, 2.338, 22.55], [4.949, 4.086, 24.506], [4.95, 0.584, 24.505], [4.902, 5.841, 22.549], [5.295, 2.253, 19.937], [10.225, 8.038, 15.704], [8.167, 2.618, 15.343], [2.2, 8.507, 14.267], [7.745, 4.075, 17.382], [3.892, 7.906, 19.788], [6.721, 5.613, 13.923], [9.923, 1.23, 14.55], [8.36, 7.377, 14.563], [6.687, 3.224, 13.99], [5.758, 10.376, 12.66], [1.44, 3.642, 14.143], [1.328, 4.452, 17.005], [7.646, 0.314, 17.95], [1.178, 10.198, 15.187], [6.564, 9.146, 18.933], [3.652, 2.951, 10.611], [5.29, 0.683, 17.422], [5.907, 4.565, 16.071], [9.377, 7.398, 12.154]]}, "structure_after_r2SCAN": {"cell_angstrom": [10.5, 10.5, 30.0], "elements": "O Si O Si O O O Si Si Si Si O O O O O O O Si O O O O O O O O Si Si O O O Si Si Si Si O O O O O Si O Si Si O O Si O O O Si Si Si O O Si O O O O O O O O O O Si Si O O Si O O O Hf Hf O O O O Hf Hf O O Hf O O O Hf Hf O Hf O O O O O O Hf Hf Hf O Hf Hf O O O O O O O O O Hf Hf Hf O O O O Hf Hf O O O Hf O O Hf O Hf Hf O Hf O O O O Hf O O O O La O O Sm La O O La La Sm Sm O O Sm O O O O O O", "tags": "00011100100010000111001100100010110000110000111000011111110011111011111012211122112222122111112111222211121111111112222122222211112121212212222211111111111111111111", "positions_angstrom": [[5.39, 8.342, 6.072], [2.246, 3.444, 6.156], [2.34, 6.485, 8.14], [3.573, 9.084, 11.051], [0.588, 5.436, 12.289], [4.936, 1.834, 13.392], [1.194, 2.421, 5.438], [0.856, 8.887, 6.654], [8.983, 4.064, 9.642], [4.861, 2.137, 6.77], [2.404, 6.354, 6.511], [0.125, 1.775, 7.764], [9.65, 9.54, 10.618], [1.341, 10.381, 6.217], [5.27, 7.155, 8.388], [6.27, 3.005, 6.782], [5.158, 4.375, 8.631], [2.344, 0.097, 17.373], [2.727, 1.6, 10.94], [4.426, 7.061, 15.069], [3.773, 2.955, 5.864], [7.704, 4.504, 8.666], [8.891, 9.724, 13.208], [3.696, 9.071, 12.642], [3.962, 6.274, 6.142], [1.108, 8.76, 8.252], [2.625, 8.103, 10.215], [6.443, 4.4, 7.635], [5.823, 9.786, 6.686], [7.312, 9.922, 6.097], [7.321, 0.244, 10.479], [1.628, 7.661, 5.916], [5.063, 5.557, 14.761], [7.463, 1.844, 10.847], [0.986, 2.712, 8.744], [5.941, 8.342, 9.243], [6.418, 5.698, 6.643], [5.719, 9.681, 8.314], [3.549, 0.196, 10.644], [0.906, 8.867, 12.468], [4.353, 1.982, 8.322], [0.433, 1.247, 6.26], [5.031, 0.62, 6.212], [8.786, 10.09, 6.65], [9.863, 8.985, 12.163], [5.146, 8.657, 10.624], [4.075, 9.522, 15.7], [1.553, 7.498, 9.154], [9.752, 8.802, 6.387], [9.444, 0.815, 5.798], [1.853, 4.984, 5.821], [0.638, 5.058, 13.906], [10.094, 6.207, 11.296], [3.722, 0.463, 16.566], [2.279, 1.665, 12.456], [1.522, 6.181, 14.679], [5.288, 8.446, 15.407], [6.121, 2.548, 10.295], [0.121, 3.906, 9.391], [8.699, 10.322, 8.265], [7.529, 8.293, 9.558], [8.921, 5.187, 10.795], [4.087, 4.516, 13.936], [0.361, 6.784, 9.972], [1.512, 1.724, 9.89], [2.088, 3.343, 7.755], [6.14, 8.97, 14.123], [8.356, 9.709, 9.708], [4.801, 3.013, 9.486], [8.697, 2.54, 10.111], [7.564, 1.872, 12.435], [5.295, 6.881, 6.786], [2.891, 5.514, 19.308], [7.479, 0.598, 24.386], [7.151, 9.348, 22.573], [1.47, 4.052, 18.747], [0.23, 9.496, 16.816], [6.152, 5.992, 18.592], [9.92, 0.603, 24.335], [4.622, 9.354, 22.377], [9.369, 0.443, 16.461], [3.121, 2.722, 13.964], [0.788, 4.098, 22.862], [2.228, 4.097, 24.388], [4.669, 7.603, 24.335], [8.625, 5.848, 23.962], [6.518, 8.091, 16.389], [7.479, 4.098, 24.39], [1.902, 2.348, 22.574], [9.439, 2.316, 20.252], [7.404, 7.558, 18.311], [2.826, 2.61, 18.911], [4.81, 5.986, 20.122], [3.274, 1.653, 15.551], [2.229, 0.597, 24.388], [1.534, 7.657, 17.083], [5.859, 7.56, 20.822], [8.551, 7.455, 20.069], [7.151, 2.349, 22.574], [3.373, 5.847, 23.963], [3.374, 9.346, 23.962], [6.038, 4.1, 22.863], [8.603, 6.289, 17.022], [9.658, 5.778, 20.357], [9.706, 9.299, 20.144], [1.901, 9.348, 22.573], [0.57, 4.138, 20.691], [3.462, 0.225, 20.071], [9.0, 8.961, 18.084], [8.644, 4.19, 19.808], [8.663, 0.484, 19.851], [5.632, 4.282, 20.715], [0.228, 2.309, 18.758], [9.681, 5.318, 14.623], [1.845, 0.839, 19.227], [0.788, 0.598, 22.862], [8.625, 2.349, 23.963], [9.92, 4.103, 24.332], [9.874, 2.355, 22.378], [6.022, 0.497, 20.79], [7.48, 7.598, 24.387], [0.789, 7.598, 22.86], [8.624, 9.348, 23.962], [2.229, 7.597, 24.386], [9.873, 9.357, 22.376], [9.872, 5.857, 22.376], [4.968, 9.364, 20.275], [7.173, 2.361, 18.651], [0.509, 0.647, 20.776], [1.863, 7.408, 19.078], [1.901, 5.847, 22.573], [0.162, 6.164, 16.501], [6.038, 7.598, 22.862], [0.846, 9.412, 18.92], [6.038, 0.598, 22.861], [0.299, 5.977, 18.678], [7.152, 5.847, 22.576], [9.92, 7.603, 24.332], [0.63, 7.56, 20.721], [3.374, 2.347, 23.964], [4.624, 2.354, 22.379], [4.669, 4.102, 24.334], [4.67, 0.6, 24.334], [4.622, 5.857, 22.378], [5.013, 2.264, 19.81], [10.102, 8.033, 15.523], [7.932, 2.605, 15.394], [2.079, 8.416, 14.303], [7.451, 4.161, 17.389], [3.676, 7.916, 19.554], [6.423, 5.754, 13.852], [9.836, 1.326, 14.508], [8.161, 7.389, 14.513], [6.575, 3.353, 13.926], [5.748, 10.447, 12.603], [1.166, 3.525, 14.03], [1.005, 4.387, 16.856], [7.43, 0.383, 17.77], [1.005, 10.234, 15.088], [6.308, 9.162, 18.764], [3.639, 2.948, 10.595], [5.034, 0.826, 17.403], [5.619, 4.611, 15.953], [9.285, 7.393, 12.085]]}, "notes_on_the_results": {"known_limit": "Where our DFT code holds a lanthanide's 4f shell in the core, it uses pslibrary's PAW files with an added f projector. That projector was set by agreement with VASP, so a repeat in VASP isn't wholly independent. "}, "run_times": ["melt and quench of 2 cells with the learned potential PET-MAD, 64 runs (164 atoms): 2,513 to 6,662 s each on 4 vCPUs (AMD EPYC, Intel Xeon).", "r²SCAN relaxation in our DFT code, 128 runs (164 atoms): 166 to 1,082 s each on 16 vCPUs (AMD EPYC, Intel Xeon).", "HSE06 single point in our DFT code, 4 runs (164 atoms): 564 to 1,004 s each on 16 vCPUs (AMD EPYC, Intel Xeon)."]}